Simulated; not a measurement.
{"formula": "Ba2GeS3F2", "space_group": "Pnma", "property": "spin–orbit splittings at the band edges", "method": {"name": "r²SCAN with spin–orbit coupling", "program": "dft", "known_error": "In our tests on 11 semiconductors with no atom heavier than tellurium, r²SCAN's split-off energies were typically 5% under the measured ones (in Carrier and Wei, arXiv:cond-mat/0403409), while its gaps are usually too narrow, and its spin splittings have had only one test against measurement (Sakano et al., arXiv:1205.3005)."}, "notes": ["The bands, and so the gap, were made self-consistent with spin–orbit coupling, with no atom moved.", "The crystal has an inversion, which with time reversal keeps every level twofold, so no band's spins are split.", "Coordinates of k are in the reciprocal axes of the conventional cell.", "The remaining notes are on the crystal's structure and ground state.", "The gap in r²SCAN is typically 20 to 30% too narrow, by our tests."], "caution": "Some of these results are doubtful; see the notes after them.", "structure": {"cell": {"a": 6.12, "b": 18.855, "c": 6.389}, "sites": [["Ba", "8d", 0.2467, 0.0786, 0.0035], ["Ge", "4c", 0.3378, 0.25, 0.4035], ["S", "4c", 0.2163, 0.25, 0.0664], ["S", "8d", 0.2451, 0.1458, 0.5197], ["F", "8d", 0.0011, 0.0014, 0.7472]], "relaxed_in": "r²SCAN", "starting_structure": "a guess, made by putting other elements into another crystal's structure, and relaxing or resizing it with learned potentials"}, "values": {"r²SCAN_gap_without_the_coupling_eV": 3.07, "r²SCAN_gap_with_the_coupling_eV": 3.05, "valence_top_at": "Γ", "conduction_bottom_at": "near k = (0.42, 0, 0.46)", "valence_spin_splitting_meV": 0, "valence_spin_splitting_coefficient_α_eV_Å": 0, "conduction_spin_splitting_meV": 0, "conduction_spin_splitting_coefficient_α_eV_Å": 0}, "ground_state": {"method": "r²SCAN", "program": "dft", "energy_above_hull_meV_per_atom": 0, "magnetic_order": "none"}, "notes_on_the_results": {"notes": ["Without the coupling, the valence edge at Γ has three levels within 58 meV. With it, the second pair of levels there lies 30 meV lower than the first, and the third 93 meV lower. The closest fit to one threefold level has a split-off energy of 66 meV. That doesn't count as a value, since without the coupling another level lies only 27 meV beyond them, and may be among those pairs.", "Without the coupling, the conduction edge isn't a threefold level that lies clear of the other bands, so it gets no split-off energy."]}, "run_times": {"this_property": ["r²SCAN+SOC single point with band energies (32 atoms, 12 k-points, with a search for the band edges over many further k-points): 35 s on 16 vCPUs (AMD EPYC)."]}}